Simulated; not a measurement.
{"formula": "Nb3Se5Cl7", "space_group": "P2_1/m", "property": "relaxed structure and ground state", "method": {"name": "RPBE", "program": "dft", "in_general": "The crystal is relaxed with density functional theory in a plane-wave PAW code, using RPBE, a GGA functional, with spin. DFT starts from a learned potential's guess (PET-MAD or PET-OMat) where that lies near the starting structure, and from the starting structure too where the guess goes far. A few collinear magnetic orders are tried wherever a moment survives, and the relaxation keeps the starting symmetry unless such an order lowers it. All this is at 0 K, for perfectly ordered crystals, without zero-point energy, spin–orbit coupling, a Hubbard U or long-range dispersion forces."}, "caution": "Some of these results are doubtful; see the notes after them.", "values": {"volume_Å3_per_atom": 38.76, "density_g_per_cm3": 2.63, "formation_energy_eV_per_atom": -0.993, "band_gap_eV": 1.19, "least_direct_gap_eV": 1.19, "magnetic_order": "none"}, "structure": {"cell": {"a": 10.328, "b": 12.781, "c": 9.059, "beta": 103.48}, "sites": [["Nb", "2e", 0.1245, 0.25, 0.1424], ["Nb", "4f", 0.4698, 0.1098, 0.4491], ["Se", "2e", 0.0651, 0.25, 0.8832], ["Se", "4f", 0.2865, 0.5316, 0.4685], ["Se", "4f", 0.4149, 0.0277, 0.6974], ["Cl", "2e", 0.284, 0.25, 0.464], ["Cl", "2e", 0.5785, 0.25, 0.654], ["Cl", "2e", 0.5792, 0.25, 0.3114], ["Cl", "4f", 0.0042, 0.617, 0.7882], ["Cl", "4f", 0.3131, 0.1151, 0.1672]], "relaxed_in": "RPBE", "starting_structure": "a measured one from the Crystallography Open Database", "before_relaxation": {"space_group": "P2_1/m", "cell": {"a": 7.599, "b": 12.675, "c": 8.051, "beta": 106.27}, "sites": [["Nb", "2e", 0.0939, 0.25, 0.0223], ["Nb", "4f", 0.4767, 0.11, 0.4392], ["Se", "2e", 0.0697, 0.25, 0.7369], ["Se", "4f", 0.213, 0.5303, 0.3756], ["Se", "4f", 0.315, 0.0265, 0.657], ["Cl", "2e", 0.2108, 0.25, 0.375], ["Cl", "2e", 0.5545, 0.25, 0.6819], ["Cl", "2e", 0.6762, 0.25, 0.3532], ["Cl", "4f", 0.1094, 0.6164, 0.9596], ["Cl", "4f", 0.354, 0.1182, 0.0983]]}}, "measured": ["The calculation began from the structure of COD 1525157 (Rijnsdorp and Jellinek, Journal of Solid State Chemistry 28, 149, 1979)."], "notes_on_the_results": {"notes": ["Relaxed Nb₃Se₅Cl₇: space group P2_1/m, 30 atoms in the primitive cell, 38.76 Å³ per atom, 2.63 g/cm³", "Neighbours: Nb1 has 1 Se at 2.28 Å and 5 Cl (2 at 2.33, 2 at 2.57 and 1 at 2.99 Å) [NbSeCl₅ octahedron, uneven bonds, angles 71 to 104°]. Nb2 has 4 Cl at 2.59 to 2.69 Å, 4 Se (3 at 2.65 and 1 at 2.66 Å) and 1 Nb at 2.97 Å. Se1 has 1 Nb at 2.28 Å. Se2 and Se3 have 1 Se at 2.31 Å and 2 Nb at 2.65 to 2.66 Å. Cl1 has 3 Nb (2 at 2.65 and 1 at 2.99 Å, the nearest two 85° apart). Cl2 and Cl3 have 2 Nb at 2.59 to 2.64 Å (86 to 88° apart). Cl4 has 1 Nb at 2.33 Å. Cl5 has 2 Nb at 2.57 and 2.69 Å (112° apart).", "The strongest bonds, judged by their lengths, form chains, and the shortest contact between those is Se–Cl at 4.69 Å.", "DFT ends in this structure from a learned potential's guess, which lay near the starting structure.", "Formation energy: −0.993 eV per atom, from bcc Nb (space group Im-3m), trigonal Se (space group P3_121) and Cl₂ molecules.", "Magnetism: no moments. No lower state came from starting with parallel or opposed spins.", "Band gap (RPBE): 1.19 eV, direct, at the zone-boundary point k = (0.5, 0, −0.5). The conduction bands are as low at Γ, to within 0.01 eV. Here k is in the reciprocal axes of the conventional cell."], "on_the_method": {"caveats": ["Its layers, chains or molecules are all but unbound in this functional, so its volume probably depends on where the relaxation stopped."]}}, "run_times": {"this_calculation": ["RPBE single point, 3 runs (30 atoms): from 10 s (6 k-points, light settings) to 31 s (12 k-points, spin-polarised) on 4 vCPUs (AMD EPYC), summing to 69 s.", "RPBE relaxation, 3 runs (30 atoms): from 14 s (8 k-points, 2 steps) to 38 s (36 k-points, 2 steps) on 16 vCPUs, summing to 88 s.", "RPBE single point with band energies, 2 runs (30 atoms, 8 k-points): 33 s (bands at 39 k-points) and 68 s (bands at 22 k-points) on 16 vCPUs.", "Together these used 55 vCPU-minutes."]}}